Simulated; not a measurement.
{"formula": "SrCu2OSe", "space_group": "Cmcm", "property": "electric field gradients and quadrupole couplings", "method": {"name": "r²SCAN", "program": "dft", "known_error": "In our tests on 74 crystals, 83 quadrupole couplings of various elements lay typically 10% from the measured ones, and within 25% four times in five, though small ones can be far off."}, "notes": ["The gradients are for atoms at rest. Vzz is the tensor's principal value of largest size. A coupling is the size of eQVzz/h, for the isotope's tabulated quadrupole moment Q (Stone, IAEA, INDC(NDS)-0833, 2021).", "The remaining notes are on the crystal's structure and ground state.", "r²SCAN binds monovalent Cu in oxides too weakly against divalent Cu and the metal, by about 0.1 eV for each Cu atom in our test against measurement. So it makes Cu₂O unstable against CuO and Cu, though the real one is stable.", "r²SCAN puts Cu's and Ag's filled d levels too high, so such a compound's gap is typically 0.6 to 1.1 eV too narrow, and can close."], "caution": "Some of these results are doubtful; see the notes after them.", "structure": {"cell": {"a": 3.767, "b": 11.75, "c": 7.24}, "sites": [["Sr", "4c", 0, 0.4666, 0.25], ["Cu", "8f", 0, 0.168, 0.058], ["O", "4a", 0, 0, 0], ["Se", "4c", 0, 0.7375, 0.25]], "relaxed_in": "r²SCAN", "starting_structure": "a calculated one from the Alexandria database"}, "values": {"sites": {"Sr": {"Vzz_1e21_V_per_m2": 6.04, "asymmetry": 0.66, "isotope": "87Sr", "quadrupole_coupling_size_MHz": 44.5, "highest_NQR_line_MHz": 7.15}, "Cu": {"Vzz_1e21_V_per_m2": -4.15, "asymmetry": 0.28, "Vzz_axis": "towards a neighbouring O", "isotope": "63Cu", "quadrupole_coupling_size_MHz": 22.1, "highest_NQR_line_MHz": 11.2}, "O": {"Vzz_1e21_V_per_m2": 8.17, "asymmetry": 0.18, "isotope": "17O", "quadrupole_coupling_size_MHz": 5.06, "highest_NQR_line_MHz": 1.51}, "Se": {"Vzz_1e21_V_per_m2": -13.0, "asymmetry": 0.83}}}, "ground_state": {"method": "r²SCAN", "program": "dft", "energy_above_hull_meV_per_atom": 92, "magnetic_order": "none"}, "notes_on_the_results": {"notes": ["By Löwdin's projections, Cu's d orbitals hold 9.80 electrons, and dxy + dx²−y² − (dxz + dyz)/2 − dz² is +0.01, with z along the axis of Vzz. These counts move charge from anions to cations, so they compare only between sites with like neighbours, and to about 0.03 electron. A positive imbalance makes Vzz more positive, but uneven p orbitals, which aren't counted, often outweigh it.", "At Sr, O and Se, a coarser mesh of k-points may change the gradient by up to a quarter, or by 0.04 × 10²¹ V/m² where it is small.", "Where the asymmetry is near 1, Vzz's sign and axis say little."]}, "run_times": {"this_property": ["r²SCAN single point with electric field gradients, 2 runs (10 atoms): 15 s (1,152 k-points) and 27 s (2,400 k-points) on 16 vCPUs (AMD EPYC).", "r²SCAN single point (10 atoms, 540 k-points): 37 s on 4 vCPUs (AMD EPYC).", "Together these used 14 vCPU-minutes."]}}